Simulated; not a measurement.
{"material": "I4/mmm TiH₂(101) on Fm-3m LaS(100)", "family": "joints between two conductors", "design": {"substrate": "LaS", "film": "TiH2", "fit": 1}, "method": "One abrupt interface between two stoichiometric slabs in vacuum, at 0 K, with the film strained to the substrate. Indices are on the axes of each space group's standard setting. Each crystal was relaxed beforehand in r²SCAN+rVV10 in VASP. The learned potential PET-MAD ranked its faces and endings, and with D3 chose the arrangement, and but for magnetic metals and some other magnets set the film's thinning and inner displacements and each slab's far face, which DFT holds as they are. r²SCAN+rVV10 in our DFT code (PAW, 480 eV, dipole correction) relaxed up to 6 Å on each side of the interface, and the same atoms of each slab alone, for up to three pairs of endings. The values are those of the pair with the highest work of separation less the cost of its two cuts, which is the potential's less what the bare slabs gain in DFT.", "check_against_measurements": {"summary": "The works were compared with published values for 30 pairs. The 6 pairs of solid elements, whose values rest on estimated surface energies, were 0.27 J/m² off (root mean square), but the 24 of a metal on a carbide, nitride or boride, mostly measured as liquid drops and then raised by 28% (the median by which the solid metals' calculated surface energies exceed their liquids' measured surface tensions), were 1.3 J/m² too high on average, and their differences hardly beat predicting none (1.15 against 1.26 J/m²). The work functions of 41 faces, nearly all of elements, were 0.31 eV off, and 0.11 eV too low on average. Works between other compounds, and the distance, are unchecked. About a fifth of the library was added after this comparison: most of its magnets, ordered alloys and semimetals, every crystal of over 24 atoms, and those with Pr, Nd or a noble gas.", "properties": {"work of separation": {"bar": "missed, with an error in a change of 1.18 J/m², against a bar of 0.45 and 1.44 for predicting no change", "least_change_taken_as_resolved": "1.45 J/m²"}, "contact potential": {"bar": "missed, with an error in a change of 0.41 eV, against a bar of 0.30 and 0.82 for predicting no change", "least_change_taken_as_resolved": "0.45 eV"}}}, "warnings": ["Nothing tests how far the two crystals would react in time, or whether this interface could be grown. Other faces, endings or oxygen contents can give very different values."], "substrate": {"formula": "LaS", "space_group": "Fm-3m", "lattice_lengths_A": [5.866, 5.866, 5.866], "face": "(100)", "cells_in_the_ending": 1, "outer_planes_before_relaxing": "LaS, LaS at 2.9 Å", "on_the_relaxed_bare_face": "each element's outermost atom lies at a depth of 0.0 Å for S and 0.2 Å for La", "bare_work_function_eV": 2.02}, "film": {"formula": "TiH2", "space_group": "I4/mmm", "lattice_lengths_A": [3.194, 3.194, 4.168], "face": "(101)", "cells_in_the_ending": 1, "outer_planes_before_relaxing": "H, Ti at 0.6 Å, H at 1.3 Å, H at 2.5 Å", "on_the_relaxed_bare_face": "each element's outermost atom lies at a depth of 0.0 Å for H and 0.8 Å for Ti", "note": "The lattice lengths are the unstrained crystal's, and the bare levels the strained film's.", "bare_work_function_eV": 4.05}, "fit": "12 cells of TiH₂(101) on 6 of LaS(100), with [1-1-1] along [01-3], in 103.2 Å² and 192 atoms; the film is strained by +2.2% and +0.4% in the plane and −1.5% along its normal", "values": {"work_of_separation_J_per_m2": 1.14, "shortest_distance_across_A": 2.36, "contact_potential_eV": 2.04}, "standard_errors": {}, "definitions": {"work_of_separation_J_per_m2": "The energy to part the interface into two relaxed slabs, with the film still strained.", "shortest_distance_across_A": "The shortest distance between an atom of the substrate and one of the film.", "contact_potential_eV": "The film's work function less the substrate's, on the bare faces that join."}, "search": ["the learned potential PET-MAD, with D3's dispersion, relaxed 32 placings, and has a work of separation of 0.98 J/m² for this one", "LaS ends, before relaxing and in one cell of its face, in LaS, LaS at 2.9 Å", "TiH₂ ends, before relaxing and in one cell of its face, in H, Ti at 0.6 Å, H at 1.3 Å, H at 2.5 Å"], "other_endings": [], "bonding": "shortest distance across 2.36 Å (H–La, the film's atom first); contacts within 1.17 times their covalent radii and 0.7 Å of both atoms' shortest: H–La 8.7 per nm² at 2.36–2.72 Å, Ti–S 1.9 per nm² at 2.79–3.10 Å, Ti–La 1.9 per nm² at 3.14–3.17 Å", "structure": {"cell_A": [[4.148, 8.295, 0.0], [-8.295, 8.295, 0.0], [0.0, 0.0, 33.6]], "symbols": "La S La S La S La S La S La S La S La S La S La S La S La S La S La S La S La S La S La S La S La S La S La S La S La S H Ti H H Ti H H Ti H H Ti H H Ti H H Ti H H Ti H H Ti H H Ti H H Ti H H Ti H H Ti H H Ti H H Ti H H Ti H H Ti H H Ti H H Ti H H Ti H H Ti H H Ti H H Ti H H Ti H H Ti H H Ti H H Ti H H Ti H H Ti H H Ti H H Ti H H Ti H H Ti H H Ti H H Ti H H Ti H H Ti H H Ti H H Ti H H Ti H H Ti H H Ti H H Ti H H Ti H H Ti H H Ti H H Ti H H Ti H H Ti H", "substrate_atoms": 48, "positions_from_the_learned_potential_A": [[-2.08, 6.23, 6.93], [-4.15, 4.15, 6.68], [-4.15, 4.15, 9.73], [-2.08, 6.23, 9.74], [-2.07, 6.2, 12.58], [-0.02, 12.45, 12.76], [-4.09, 4.15, 15.81], [-2.06, 6.17, 15.41], [-2.08, 10.38, 6.93], [-4.15, 8.3, 6.68], [-4.15, 8.3, 9.73], [-2.08, 10.37, 9.74], [-2.07, 10.37, 12.65], [-4.13, 8.29, 12.69], [-4.13, 8.3, 15.62], [-2.06, 10.38, 15.63], [-6.22, 6.23, 6.93], [-4.15, 12.45, 6.68], [-4.15, 12.45, 9.73], [-6.22, 6.23, 9.74], [-6.23, 6.24, 12.63], [-4.13, 12.45, 12.77], [-4.2, 12.45, 15.81], [-6.23, 6.29, 15.55], [-6.22, 10.38, 6.93], [-0.0, 0.01, 6.68], [-0.0, 0.0, 9.73], [-6.22, 10.37, 9.74], [-6.21, 10.37, 12.63], [-0.01, 0.02, 12.66], [0.02, 0.08, 15.58], [-6.14, 10.35, 15.55], [2.07, 6.23, 6.93], [-0.0, 4.15, 6.68], [-0.0, 4.15, 9.73], [2.07, 6.23, 9.74], [2.07, 6.22, 12.61], [0.01, 4.13, 12.76], [-0.01, 4.07, 15.81], [2.08, 6.25, 15.5], [-2.08, 2.08, 6.93], [-0.0, 8.3, 6.68], [-0.0, 8.3, 9.73], [-2.08, 2.08, 9.74], [2.06, 10.37, 12.64], [-0.01, 8.29, 12.72], [-0.02, 8.27, 15.71], [1.99, 10.33, 15.56], [-0.78, 8.93, 26.92], [0.74, 9.86, 26.14], [-2.21, 8.05, 25.58], [0.81, 9.91, 24.31], [-2.14, 8.1, 23.68], [-0.59, 9.04, 23.09], [-2.04, 8.18, 21.79], [-0.51, 9.13, 21.15], [1.04, 10.05, 20.48], [-0.44, 9.23, 19.2], [-0.26, 7.35, 18.83], [-1.76, 8.18, 17.85], [0.61, 11.7, 26.92], [-2.03, 4.33, 26.14], [-0.83, 10.81, 25.58], [-1.95, 4.38, 24.31], [-0.75, 10.86, 23.68], [-3.35, 3.51, 23.09], [-0.66, 10.91, 21.79], [-3.26, 3.54, 21.22], [-1.72, 4.51, 20.64], [-3.17, 3.59, 19.33], [1.16, 10.14, 18.53], [-0.41, 11.21, 17.91], [-2.16, 6.17, 26.92], [-0.64, 7.1, 26.14], [-3.59, 5.28, 25.58], [-0.57, 7.15, 24.31], [-3.52, 5.33, 23.68], [-1.97, 6.28, 23.09], [-3.43, 5.39, 21.8], [-1.89, 6.35, 21.25], [-0.34, 7.29, 20.66], [-1.81, 6.38, 19.34], [-1.66, 4.57, 18.79], [-3.31, 5.42, 17.99], [-2.5, 11.7, 26.92], [-0.99, 12.63, 26.14], [-3.94, 10.81, 25.58], [-0.91, 12.68, 24.31], [-3.86, 10.86, 23.68], [-2.32, 11.81, 23.09], [-3.78, 10.9, 21.79], [-2.24, 11.82, 21.22], [-0.69, 12.8, 20.71], [-2.15, 11.83, 19.31], [-2.0, 10.12, 18.38], [-3.71, 11.22, 17.9], [-5.27, 6.17, 26.92], [-3.75, 7.1, 26.14], [-2.55, 13.58, 25.58], [-3.68, 7.15, 24.31], [-2.48, 13.63, 23.68], [-5.08, 6.28, 23.09], [-2.39, 13.68, 21.8], [-5.01, 6.36, 21.23], [-3.46, 7.29, 20.6], [-4.91, 6.41, 19.32], [-0.61, 12.87, 18.89], [-2.2, 13.67, 18.17], [-3.89, 8.93, 26.92], [-2.37, 9.86, 26.14], [-5.32, 8.05, 25.58], [-2.3, 9.91, 24.31], [-5.25, 8.1, 23.68], [-3.7, 9.04, 23.09], [-5.13, 8.19, 21.78], [-3.59, 9.13, 21.14], [-2.06, 10.05, 20.41], [-3.53, 9.21, 19.18], [-3.33, 7.33, 18.74], [-4.9, 8.22, 17.9], [-4.23, 14.46, 26.92], [-6.86, 7.1, 26.14], [2.63, 5.28, 25.58], [-6.79, 7.15, 24.31], [-5.59, 13.63, 23.68], [-4.05, 14.57, 23.09], [-5.48, 13.68, 21.8], [-3.94, 14.67, 21.21], [-6.55, 7.29, 20.5], [-3.88, 14.71, 19.3], [-3.71, 12.85, 18.9], [-5.22, 13.64, 18.01], [-7.0, 8.93, 26.92], [-5.48, 9.86, 26.14], [4.01, 8.05, 25.58], [-5.41, 9.91, 24.31], [-4.21, 16.39, 23.68], [-6.81, 9.04, 23.09], [-4.12, 16.48, 21.78], [-6.7, 9.09, 21.17], [-5.17, 10.04, 20.47], [-6.64, 9.1, 19.23], [-6.47, 7.26, 18.57], [-8.11, 8.24, 17.94], [-5.61, 11.7, 26.92], [-4.1, 12.63, 26.14], [1.25, 2.52, 25.58], [-4.03, 12.68, 24.31], [-6.97, 10.86, 23.68], [-5.43, 11.81, 23.09], [-6.89, 10.89, 21.8], [-5.35, 11.83, 21.23], [-3.81, 12.8, 20.71], [-5.29, 11.87, 19.34], [-5.18, 10.12, 18.54], [-6.84, 11.14, 18.02], [2.34, 8.93, 26.92], [-0.3, 1.57, 26.14], [0.9, 8.05, 25.58], [-0.22, 1.62, 24.31], [0.98, 8.1, 23.68], [2.52, 9.04, 23.09], [1.05, 8.18, 21.79], [2.58, 9.1, 21.17], [-0.0, 1.74, 20.62], [2.65, 9.11, 19.24], [2.81, 7.27, 18.62], [1.16, 8.22, 17.89], [-0.43, 3.4, 26.92], [1.09, 4.33, 26.14], [-1.86, 2.52, 25.58], [1.16, 4.38, 24.31], [-1.79, 2.57, 23.68], [-0.24, 3.51, 23.09], [-1.7, 2.6, 21.79], [-0.16, 3.57, 21.25], [1.38, 4.51, 20.66], [-0.09, 3.64, 19.38], [0.07, 1.8, 18.77], [-1.38, 2.85, 18.03], [0.95, 6.17, 26.92], [2.47, 7.1, 26.14], [-0.48, 5.28, 25.58], [2.54, 7.15, 24.31], [-0.41, 5.33, 23.68], [1.14, 6.28, 23.09], [-0.3, 5.4, 21.8], [1.26, 6.36, 21.24], [2.79, 7.29, 20.53], [1.31, 6.37, 19.32], [1.48, 4.56, 18.8], [-0.12, 5.42, 17.99]], "relaxed_positions_A": [[-2.08, 6.23, 6.93], [-4.15, 4.15, 6.68], [-4.15, 4.15, 9.73], [-2.08, 6.23, 9.74], [-2.07, 6.21, 12.6], [-0.01, 12.45, 12.75], [-4.14, 4.17, 15.8], [-2.09, 6.17, 15.45], [-2.08, 10.38, 6.93], [-4.15, 8.3, 6.68], [-4.15, 8.3, 9.73], [-2.08, 10.37, 9.74], [-2.07, 10.38, 12.64], [-4.13, 8.3, 12.68], [-4.15, 8.31, 15.63], [-2.06, 10.36, 15.61], [-6.22, 6.23, 6.93], [-4.15, 12.45, 6.68], [-4.15, 12.45, 9.73], [-6.22, 6.23, 9.74], [-6.23, 6.24, 12.6], [-4.14, 12.46, 12.76], [-4.14, 12.52, 15.81], [-6.22, 6.32, 15.48], [-6.22, 10.38, 6.93], [-0.0, 0.01, 6.68], [0.0, 0.0, 9.73], [-6.22, 10.37, 9.74], [-6.22, 10.38, 12.66], [-0.01, 0.01, 12.67], [0.01, 0.08, 15.62], [-6.11, 10.4, 15.57], [2.07, 6.23, 6.93], [-0.0, 4.15, 6.68], [0.0, 4.15, 9.73], [2.07, 6.23, 9.74], [2.08, 6.22, 12.62], [0.0, 4.15, 12.73], [-0.02, 4.07, 15.76], [2.08, 6.24, 15.52], [-2.08, 2.08, 6.93], [-0.0, 8.3, 6.68], [0.0, 8.3, 9.73], [-2.08, 2.08, 9.74], [2.07, 10.38, 12.65], [-0.01, 8.29, 12.73], [-0.03, 8.24, 15.72], [1.96, 10.33, 15.57], [-0.9, 8.86, 26.94], [0.62, 9.79, 26.17], [-2.33, 7.97, 25.61], [0.69, 9.84, 24.33], [-2.26, 8.03, 23.7], [-0.71, 8.97, 23.12], [-2.1, 8.15, 21.82], [-0.56, 9.11, 21.18], [1.01, 10.05, 20.51], [-0.42, 9.27, 19.23], [-0.17, 7.43, 18.87], [-1.71, 8.19, 17.83], [0.49, 11.63, 26.94], [-2.15, 4.26, 26.17], [-0.95, 10.74, 25.61], [-2.07, 4.31, 24.33], [-0.87, 10.79, 23.7], [-3.47, 3.44, 23.12], [-0.7, 10.89, 21.81], [-3.28, 3.54, 21.26], [-1.74, 4.5, 20.65], [-3.12, 3.62, 19.35], [1.22, 10.16, 18.57], [-0.38, 11.2, 17.9], [-2.28, 6.1, 26.94], [-0.76, 7.03, 26.17], [-3.71, 5.21, 25.61], [-0.69, 7.08, 24.33], [-3.64, 5.26, 23.7], [-2.09, 6.21, 23.12], [-3.48, 5.37, 21.84], [-1.93, 6.34, 21.26], [-0.37, 7.28, 20.67], [-1.73, 6.44, 19.32], [-1.58, 4.63, 18.81], [-3.23, 5.47, 17.99], [-2.62, 11.63, 26.94], [-1.11, 12.56, 26.17], [-4.06, 10.74, 25.61], [-1.03, 12.61, 24.33], [-3.98, 10.79, 23.7], [-2.44, 11.74, 23.12], [-3.82, 10.88, 21.81], [-2.26, 11.81, 21.24], [-0.71, 12.77, 20.69], [-2.1, 11.86, 19.31], [-2.0, 10.11, 18.38], [-3.69, 11.17, 17.88], [-5.39, 6.1, 26.94], [-3.87, 7.03, 26.17], [-2.67, 13.5, 25.61], [-3.8, 7.08, 24.33], [-2.6, 13.56, 23.7], [-5.2, 6.21, 23.12], [-2.43, 13.64, 21.84], [-5.03, 6.33, 21.25], [-3.48, 7.29, 20.59], [-4.87, 6.43, 19.32], [-0.54, 12.91, 18.89], [-2.15, 13.67, 18.08], [-4.01, 8.86, 26.94], [-2.49, 9.79, 26.17], [-5.44, 7.97, 25.61], [-2.42, 9.84, 24.33], [-5.37, 8.03, 23.7], [-3.82, 8.97, 23.12], [-5.18, 8.14, 21.81], [-3.63, 9.1, 21.17], [-2.1, 10.05, 20.46], [-3.54, 9.2, 19.2], [-3.28, 7.36, 18.74], [-4.92, 8.22, 17.91], [-4.35, 14.39, 26.94], [-6.98, 7.03, 26.17], [2.51, 5.21, 25.61], [-6.91, 7.08, 24.33], [-5.71, 13.56, 23.7], [-4.17, 14.5, 23.12], [-5.53, 13.65, 21.83], [-3.97, 14.62, 21.26], [-6.58, 7.26, 20.54], [-3.86, 14.68, 19.34], [-3.66, 12.85, 18.9], [-5.21, 13.67, 18.03], [-7.12, 8.86, 26.94], [-5.6, 9.79, 26.17], [3.89, 7.97, 25.61], [-5.53, 9.84, 24.33], [-4.33, 16.32, 23.7], [-6.93, 8.97, 23.12], [-4.17, 16.44, 21.81], [-6.74, 9.07, 21.22], [-5.21, 10.01, 20.5], [-6.64, 9.09, 19.27], [-6.46, 7.24, 18.63], [-8.07, 8.26, 17.97], [-5.73, 11.63, 26.94], [-4.22, 12.56, 26.17], [1.13, 2.44, 25.61], [-4.15, 12.61, 24.33], [-7.09, 10.79, 23.7], [-5.55, 11.74, 23.12], [-6.93, 10.87, 21.83], [-5.39, 11.82, 21.25], [-3.84, 12.77, 20.7], [-5.25, 11.88, 19.35], [-5.2, 10.11, 18.56], [-6.81, 11.15, 18.02], [2.22, 8.86, 26.94], [-0.42, 1.5, 26.17], [0.78, 7.97, 25.61], [-0.34, 1.55, 24.33], [0.86, 8.03, 23.7], [2.4, 8.97, 23.12], [1.0, 8.15, 21.83], [2.54, 9.06, 21.2], [-0.04, 1.72, 20.64], [2.69, 9.13, 19.26], [2.87, 7.27, 18.68], [1.25, 8.23, 17.87], [-0.55, 3.33, 26.94], [0.97, 4.26, 26.17], [-1.98, 2.44, 25.61], [1.04, 4.31, 24.33], [-1.91, 2.5, 23.7], [-0.36, 3.44, 23.12], [-1.74, 2.57, 21.82], [-0.18, 3.55, 21.28], [1.36, 4.5, 20.67], [-0.06, 3.65, 19.4], [0.11, 1.83, 18.81], [-1.34, 2.88, 18.01], [0.83, 6.1, 26.94], [2.35, 7.03, 26.17], [-0.6, 5.21, 25.61], [2.42, 7.08, 24.33], [-0.53, 5.26, 23.7], [1.02, 6.21, 23.12], [-0.36, 5.38, 21.84], [1.21, 6.34, 21.27], [2.76, 7.26, 20.57], [1.34, 6.4, 19.33], [1.51, 4.58, 18.83], [-0.07, 5.51, 17.97]], "largest_force_eV_per_A": 0.065}, "run_times": ["structure search with the learned potential PET-MAD and D3 (192 atoms): 226 s on 16 vCPUs (Intel Xeon).", "r²SCAN+rVV10 relaxation of a slab in our DFT code, 3 runs (48 to 192 atoms): 76 to 436 s each on 16 vCPUs (Intel Xeon).", "r²SCAN+rVV10 single point of a slab in our DFT code, 3 runs (48 to 192 atoms): 85 to 386 s each on 16 vCPUs (Intel Xeon)."]}